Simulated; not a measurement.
{"formula": "La5Sn3I", "space_group": "P6_3/mcm", "property": "plasma frequency and Fermi velocity", "method": {"name": "r²SCAN", "program": "The DFT code and BoltzTraP2 26.3.1", "known_error": "In our tests on 28 metals, its plasma frequencies missed the measured ones by 13% in the median and were mostly too high, most of all in the magnets Fe and FeSn, at 1.7 and 2.6 times the measured."}, "notes": ["BoltzTraP2 interpolated the bands from 560 irreducible k-points. The sums over the Fermi surface are at 300 K, without spin–orbit coupling. The plasma frequency is Drude's, unscreened. All electrons are taken to have one mean free path λ, which isn't calculated. Correlations that make electrons heavier are left out.", "These are the figures of the magnetic order that is given, and can change much with that order.", "The remaining notes are on the crystal's structure and ground state.", "r²SCAN can give a metal moments that are too large, or that the real one lacks, and can choose the wrong order."], "caution": "The crystal's structure or ground state is in some doubt; see the notes after the results.", "structure": {"cell": {"a": 9.794, "c": 7.164}, "sites": [["La", "4d", "1/3", "2/3", 0], ["La", "6g", 0.278, 0, 0.25], ["Sn", "6g", 0.6151, 0, 0.25], ["I", "2b", 0, 0, 0]], "relaxed_in": "r²SCAN", "starting_structure": "a measured one from the Crystallography Open Database"}, "values": {"plasma_frequency_eV": 1.38, "rms_fermi_velocity_1e5_m_per_s": 2.4, "resistivity_times_mean_free_path_1e-16_ohm_m2": 66.1, "lowest_plasma_frequency_eV": 1.1, "highest_plasma_frequency_eV": 1.82, "resistivity_times_mean_free_path_along_best_axis_1e-16_ohm_m2": 39.7, "resistivity_times_mean_free_path_along_worst_axis_1e-16_ohm_m2": 99.0, "spin_polarisation_of_current_percent": 91}, "ground_state": {"method": "r²SCAN", "program": "dft", "energy_above_hull_meV_per_atom": 0, "magnetic_order": "ferromagnetic"}, "notes_on_the_results": {"notes": ["The plasma frequency is 1.10 eV in the ab plane and 1.82 along c, with a root mean square of 1.38.", "The resistivity times λ is 99.0 × 10⁻¹⁶ Ω m² in the ab plane and 39.7 along c, with a harmonic mean of 66.1.", "The mean plasma frequency is 1.35 eV for the majority spin and 0.29 eV for the minority spin, which add in squares. In these sums the two spins have 0.41 and 0.01 states per eV and atom, with root-mean-square velocities of 2.38 and 2.93 × 10⁵ m/s. With one relaxation time, the current's spin polarisation is 91%, in favour of the majority spin.", "The remaining notes are on the crystal's structure and ground state.", "Its volume ends 5% larger than in the measured structure from which it began, which is beyond the usual error."]}, "run_times": {"this_property": ["r²SCAN single point with band energies, 9 runs (18 atoms, 175 k-points, spin-polarised): from 35 s (bands at 20 k-points) to 4.0 min (bands at 560 k-points) on 16 vCPUs (AMD EPYC), summing to 20 min.", "BoltzTraP2, band interpolation and Boltzmann transport, 5 runs (18 atoms, 19 bands): from 4 s (20 irreducible k-points) to 9 s (560 irreducible k-points) on 4 vCPUs (AMD EPYC), summing to 26 s.", "Together these used 5.3 vCPU-hours."]}}